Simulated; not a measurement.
{"formula": "Ba2CaSi4B2O14", "space_group": "I-42m", "property": "Raman spectrum", "method": {"name": "harmonic modes at Γ, from force constants, Born charges and Raman tensors by perturbation theory in r²SCAN, with Placzek's formula for a powder's areas at 532 nm and 300 K, off resonance", "program": "The DFT code, with our own scripts for the modes, their symmetries and their areas", "known_error": "In our tests on 40 insulators, half of 110 measured Raman lines were met within 1.4%, and nine in ten within 7%; the line of largest area was the one that is measured strongest in 8 of 10 crystals (whose spectra we took from memory), and no efficiency was set against a measured one."}, "notes": ["Strongest means of largest area. Widths aren't calculated, and a narrow line may stand taller.", "Only a few kinds of bond are examined in naming a mode's motion, so it may also stretch others.", "The remaining notes are on the crystal's structure and ground state.", "The gap in r²SCAN is typically 20 to 30% too narrow, by our tests."], "caution": "Some of these results are doubtful; see the notes after them.", "structure": {"cell": {"a": 10.947, "c": 10.296}, "sites": [["Ba", "8i", 0.2048, 0.2048, 0.4991], ["Ca", "4e", 0, 0, 0.2553], ["Si", "16j", 0.0146, 0.2987, 0.7636], ["B", "8f", 0.167, 0, 0], ["O", "8i", 0.0937, 0.0937, 0.0664], ["O", "16j", 0.0029, 0.1969, 0.3455], ["O", "16j", 0.0604, 0.2462, 0.9023], ["O", "16j", 0.1107, 0.3765, 0.2116]], "relaxed_in": "r²SCAN", "starting_structure": "a measured one from the Crystallography Open Database"}, "values": {"lines_allowed_by_symmetry": 85, "strongest_line_cm-1": 1052, "strongest_line_percent_of_area": 10, "strongest_line_efficiency_1e-9_per_cm_per_sr": 11, "total_efficiency_1e-9_per_cm_per_sr": 100, "lines": [{"frequency_cm-1": 56, "symmetry": "E", "area_percent_of_strongest": 17, "kinetic_energy_and_motion": "Ba 48%, O 40%"}, {"frequency_cm-1": 73, "symmetry": "B1", "area_percent_of_strongest": 7, "kinetic_energy_and_motion": "O 81%"}, {"frequency_cm-1": 81, "symmetry": "A1", "area_percent_of_strongest": 8, "kinetic_energy_and_motion": "Ba 96%"}, {"frequency_cm-1": 86, "symmetry": "B2", "area_percent_of_strongest": 22, "kinetic_energy_and_motion": "Ba 93%"}, {"frequency_cm-1": 93, "symmetry": "B1", "area_percent_of_strongest": 13, "kinetic_energy_and_motion": "Ba 80%, O 17%"}, {"frequency_cm-1": 96, "symmetry": "B2", "area_percent_of_strongest": 44, "kinetic_energy_and_motion": "O 91%"}, {"frequency_cm-1": 100, "symmetry": "E", "area_percent_of_strongest": 2, "kinetic_energy_and_motion": "Ba 71%, O 20%"}, {"frequency_cm-1": 102, "symmetry": "A1", "area_percent_of_strongest": 32, "kinetic_energy_and_motion": "Ba 93%"}, {"frequency_cm-1": 110, "symmetry": "E", "area_percent_of_strongest": 2, "kinetic_energy_and_motion": "Ba 65%, O 23%"}, {"frequency_cm-1": 117, "symmetry": "B2", "area_percent_of_strongest": 5, "kinetic_energy_and_motion": "Ba 60%, O 26%"}, {"frequency_cm-1": 120, "symmetry": "E", "area_percent_of_strongest": 19, "kinetic_energy_and_motion": "O 42%, Ba 37%"}, {"frequency_cm-1": 123, "symmetry": "E", "area_percent_of_strongest": 1, "kinetic_energy_and_motion": "O 55%, Ba 26%, Si 16%"}, {"frequency_cm-1": 134, "symmetry": "E", "area_percent_of_strongest": 11, "kinetic_energy_and_motion": "O 51%, Ca 21%, Si 20%"}, {"frequency_cm-1": 138, "symmetry": "B1", "area_percent_of_strongest": 5, "kinetic_energy_and_motion": "O 81%"}, {"frequency_cm-1": 184, "symmetry": "A1", "area_percent_of_strongest": 2, "kinetic_energy_and_motion": "O 68%, Si 22%"}, {"frequency_cm-1": 184, "symmetry": "B2", "area_percent_of_strongest": "<1", "kinetic_energy_and_motion": "O 41%, Ca 40%, Si 17%"}, {"frequency_cm-1": 196, "symmetry": "B1", "area_percent_of_strongest": 13, "kinetic_energy_and_motion": "O 63%, Si 30%"}, {"frequency_cm-1": 200, "symmetry": "E", "area_percent_of_strongest": 13, "kinetic_energy_and_motion": "O 63%, Ca 22%"}, {"frequency_cm-1": 222, "symmetry": "A1", "area_percent_of_strongest": 10, "kinetic_energy_and_motion": "Ca 79%"}, {"frequency_cm-1": 225, "symmetry": "E", "area_percent_of_strongest": 77, "kinetic_energy_and_motion": "Ca 54%, O 35%"}, {"frequency_cm-1": 225, "symmetry": "B2", "area_percent_of_strongest": 2, "kinetic_energy_and_motion": "O 78%, Ca 18%"}, {"frequency_cm-1": 240, "symmetry": "E", "area_percent_of_strongest": 9, "kinetic_energy_and_motion": "O 61%, Ca 29%"}, {"frequency_cm-1": 243, "symmetry": "B2", "area_percent_of_strongest": 6, "kinetic_energy_and_motion": "O 93%"}, {"frequency_cm-1": 252, "symmetry": "A1", "area_percent_of_strongest": 4, "kinetic_energy_and_motion": "O 70%, Si 29%"}, {"frequency_cm-1": 253, "symmetry": "B1", "area_percent_of_strongest": 39, "kinetic_energy_and_motion": "O 73%, Si 27%"}, {"frequency_cm-1": 265, "symmetry": "B2", "area_percent_of_strongest": "<1", "kinetic_energy_and_motion": "O 41%, Ca 30%, Si 27%"}, {"frequency_cm-1": 270, "symmetry": "E", "area_percent_of_strongest": 4, "kinetic_energy_and_motion": "O 75%, Si 15%"}, {"frequency_cm-1": 289, "symmetry": "E", "area_percent_of_strongest": 37, "kinetic_energy_and_motion": "O 72%, Ca 18%"}, {"frequency_cm-1": 305, "symmetry": "A1", "area_percent_of_strongest": 16, "kinetic_energy_and_motion": "O 75%, Si 23%"}, {"frequency_cm-1": 308, "symmetry": "B1", "area_percent_of_strongest": 3, "kinetic_energy_and_motion": "O 93%"}, {"frequency_cm-1": 309, "symmetry": "E", "area_percent_of_strongest": 3, "kinetic_energy_and_motion": "O 85%"}, {"frequency_cm-1": 338, "symmetry": "E", "area_percent_of_strongest": 7, "kinetic_energy_and_motion": "O 88%"}, {"frequency_cm-1": 356, "symmetry": "E", "area_percent_of_strongest": "<1", "kinetic_energy_and_motion": "O 90%"}, {"frequency_cm-1": 357, "symmetry": "A1", "area_percent_of_strongest": 3, "kinetic_energy_and_motion": "O 81%"}, {"frequency_cm-1": 369, "symmetry": "B2", "area_percent_of_strongest": 16, "kinetic_energy_and_motion": "O 94%"}, {"frequency_cm-1": 386, "symmetry": "E", "area_percent_of_strongest": 1, "kinetic_energy_and_motion": "O 82%"}, {"frequency_cm-1": 399, "symmetry": "B2", "area_percent_of_strongest": "<1", "kinetic_energy_and_motion": "O 76%, Si 18%"}, {"frequency_cm-1": 409, "symmetry": "E", "area_percent_of_strongest": 4, "kinetic_energy_and_motion": "O 78%"}, {"frequency_cm-1": 420, "symmetry": "B1", "area_percent_of_strongest": 7, "kinetic_energy_and_motion": "O 70%, Si 26%"}, {"frequency_cm-1": 420, "symmetry": "A1", "area_percent_of_strongest": 4, "kinetic_energy_and_motion": "O 82%, Si 17%"}, {"frequency_cm-1": 423, "symmetry": "E", "area_percent_of_strongest": 32, "kinetic_energy_and_motion": "O 89%"}, {"frequency_cm-1": 434, "symmetry": "B2", "area_percent_of_strongest": "<1", "kinetic_energy_and_motion": "O 81%"}, {"frequency_cm-1": 439, "symmetry": "A1", "area_percent_of_strongest": 63, "kinetic_energy_and_motion": "O 75%, Si 22%"}, {"frequency_cm-1": 445, "symmetry": "E", "area_percent_of_strongest": "<1", "kinetic_energy_and_motion": "O 77%"}, {"frequency_cm-1": 457, "symmetry": "B1", "area_percent_of_strongest": 9, "kinetic_energy_and_motion": "O 89%"}, {"frequency_cm-1": 466, "symmetry": "A1", "area_percent_of_strongest": 65, "kinetic_energy_and_motion": "O 95%"}, {"frequency_cm-1": 468, "symmetry": "B2", "area_percent_of_strongest": "<1", "kinetic_energy_and_motion": "O 83%"}, {"frequency_cm-1": 468, "symmetry": "E", "area_percent_of_strongest": "<1", "kinetic_energy_and_motion": "O 69%, Si 27%"}, {"frequency_cm-1": 483, "symmetry": "E", "area_percent_of_strongest": "<1", "kinetic_energy_and_motion": "O 79%, Si 17%"}, {"frequency_cm-1": 504, "symmetry": "A1", "area_percent_of_strongest": 16, "kinetic_energy_and_motion": "O 85%"}, {"frequency_cm-1": 515, "symmetry": "B1", "area_percent_of_strongest": 2, "kinetic_energy_and_motion": "O 68%, Si 19%"}, {"frequency_cm-1": 532, "symmetry": "E", "area_percent_of_strongest": "<1", "kinetic_energy_and_motion": "O 66%, Si 29%"}, {"frequency_cm-1": 545, "symmetry": "A1", "area_percent_of_strongest": 76, "kinetic_energy_and_motion": "O 82%"}, {"frequency_cm-1": 562, "symmetry": "E", "area_percent_of_strongest": "<1", "kinetic_energy_and_motion": "O 75%, Si 19%"}, {"frequency_cm-1": 596, "symmetry": "B2", "area_percent_of_strongest": "<1", "kinetic_energy_and_motion": "O 73%, Si 23%"}, {"frequency_cm-1": 634, "symmetry": "A1", "area_percent_of_strongest": 31, "kinetic_energy_and_motion": "O 52%, Si 47%"}, {"frequency_cm-1": 650, "symmetry": "E", "area_percent_of_strongest": "<1", "kinetic_energy_and_motion": "Si 50%, O 43%"}, {"frequency_cm-1": 661, "symmetry": "A1", "area_percent_of_strongest": "<1", "kinetic_energy_and_motion": "O 96%"}, {"frequency_cm-1": 675, "symmetry": "E", "area_percent_of_strongest": "<1", "kinetic_energy_and_motion": "Si 54%, O 45%"}, {"frequency_cm-1": 734, "symmetry": "B1", "area_percent_of_strongest": 3, "kinetic_energy_and_motion": "O 62%, B 25%"}, {"frequency_cm-1": 762, "symmetry": "B1", "area_percent_of_strongest": "<1", "kinetic_energy_and_motion": "Si 80%, O 19%"}, {"frequency_cm-1": 762, "symmetry": "E", "area_percent_of_strongest": 2, "kinetic_energy_and_motion": "O 60%, Si 22%, B 18%"}, {"frequency_cm-1": 775, "symmetry": "B2", "area_percent_of_strongest": "<1", "kinetic_energy_and_motion": "Si 77%, O 19%"}, {"frequency_cm-1": 898, "symmetry": "E", "area_percent_of_strongest": 1, "kinetic_energy_and_motion": "B 58%, O 26%, Si 16%"}, {"frequency_cm-1": 917, "symmetry": "B2", "area_percent_of_strongest": "<1", "kinetic_energy_and_motion": "O 64%, B 28%"}, {"frequency_cm-1": 921, "symmetry": "E", "area_percent_of_strongest": "<1", "kinetic_energy_and_motion": "O 48%, B 47%; stretches B–O"}, {"frequency_cm-1": 927, "symmetry": "B1", "area_percent_of_strongest": "<1", "kinetic_energy_and_motion": "O 56%, B 38%; stretches B–O"}, {"frequency_cm-1": 943, "symmetry": "B2", "area_percent_of_strongest": "<1", "kinetic_energy_and_motion": "O 59%, B 29%; stretches B–O"}, {"frequency_cm-1": 944, "symmetry": "E", "area_percent_of_strongest": 5, "kinetic_energy_and_motion": "O 50%, B 36%; stretches B–O"}, {"frequency_cm-1": 950, "symmetry": "A1", "area_percent_of_strongest": 27, "kinetic_energy_and_motion": "B 53%, O 30%, Si 17%"}, {"frequency_cm-1": 956, "symmetry": "B1", "area_percent_of_strongest": 2, "kinetic_energy_and_motion": "O 76%, Si 24%"}, {"frequency_cm-1": 959, "symmetry": "E", "area_percent_of_strongest": "<1", "kinetic_energy_and_motion": "O 70%, Si 17%"}, {"frequency_cm-1": 998, "symmetry": "E", "area_percent_of_strongest": "<1", "kinetic_energy_and_motion": "O 53%, Si 42%"}, {"frequency_cm-1": 1013, "symmetry": "E", "area_percent_of_strongest": "<1", "kinetic_energy_and_motion": "O 45%, Si 32%, B 23%"}, {"frequency_cm-1": 1020, "symmetry": "B2", "area_percent_of_strongest": "<1", "kinetic_energy_and_motion": "O 49%, Si 40%"}, {"frequency_cm-1": 1022, "symmetry": "A1", "area_percent_of_strongest": 6, "kinetic_energy_and_motion": "O 76%, Si 21%"}, {"frequency_cm-1": 1052, "symmetry": "A1", "area_percent_of_strongest": 100, "kinetic_energy_and_motion": "O 56%, Si 40%"}, {"frequency_cm-1": 1057, "symmetry": "B2", "area_percent_of_strongest": "<1", "kinetic_energy_and_motion": "B 61%, O 35%; stretches B–O"}, {"frequency_cm-1": 1063, "symmetry": "B1", "area_percent_of_strongest": "<1", "kinetic_energy_and_motion": "O 77%, Si 22%"}, {"frequency_cm-1": 1090, "symmetry": "E", "area_percent_of_strongest": "<1", "kinetic_energy_and_motion": "O 78%, Si 17%"}, {"frequency_cm-1": 1095, "symmetry": "B1", "area_percent_of_strongest": "<1", "kinetic_energy_and_motion": "O 75%, Si 16%"}, {"frequency_cm-1": 1100, "symmetry": "E", "area_percent_of_strongest": 2, "kinetic_energy_and_motion": "O 74%, Si 15%"}, {"frequency_cm-1": 1107, "symmetry": "E", "area_percent_of_strongest": "<1", "kinetic_energy_and_motion": "O 60%, B 22%, Si 17%; stretches B–O"}, {"frequency_cm-1": 1107, "symmetry": "A1", "area_percent_of_strongest": 37, "kinetic_energy_and_motion": "O 61%, B 26%; stretches B–O"}, {"frequency_cm-1": 1130, "symmetry": "B2", "area_percent_of_strongest": "<1", "kinetic_energy_and_motion": "O 57%, B 32%"}], "optical_modes_by_where_symmetry_allows_them": {"Raman": "18A1 + 15B1", "Raman and infrared": "18B2 + 34E", "neither Raman nor infrared": "16A2"}, "mean_electronic_permittivity": 2.67}, "ground_state": {"method": "r²SCAN", "program": "dft", "energy_above_hull_meV_per_atom": 0, "magnetic_order": "none"}, "notes_on_the_results": {"notes": ["The line at 225 cm⁻¹ is 77% as strong as the strongest, so the calculation's error could make them change places.", "In the vibration at 1052 cm⁻¹, with the largest move of an atom taken as 0.1 Å, the first-order changes of length include −0.02 to +0.03 Å for B–O (1.47 to 1.48 Å long), −0.05 to +0.17 Å for Si–O (1.59 to 1.64 Å long, and changing most at 1.59), −0.04 to −0.02 Å for Ca–O (2.35 to 2.43 Å long, and changing most at 2.35) and −0.05 to +0.01 Å for Ba–O (2.72 to 3.20 Å long, and changing most at 2.72).", "For the three strongest lines, the sites with at least 15% of the kinetic energy are: O2 (50%) and Si (40%) in the A1 line at 1052 cm⁻¹; Ca (54%) and O2 (15%) in the E line at 225 cm⁻¹; O3 (60%) in the A1 line at 545 cm⁻¹. An element's sites are numbered in the structure's order.", "Polar modes are given at their transverse frequencies, with only the Raman area that is scattered within about 15 cm⁻¹ of those. Their longitudinal and oblique waves scatter at other frequencies, up to 1176 cm⁻¹, and are left out of the lines, the total and the shares.", "A separate calculation of its harmonic spectrum, by frozen waves, found no imaginary mode at its own wavevectors."]}, "run_times": {"this_property": ["r²SCAN DFPT Γ-point phonons, permittivity and Born charges with their ground state (46 atoms, 3×3×3 k-mesh, further k-points of its own for the field's response): 2.9 min on 16 vCPUs (AMD EPYC).", "r²SCAN DFPT Raman tensors and χ⁽²⁾ with their ground state (46 atoms, 2×2×2 k-mesh, further k-points of its own for the field's response): 1.9 min on 16 vCPUs (AMD EPYC).", "Together these used 77 vCPU-minutes."]}}